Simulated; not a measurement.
{"formula": "In2NbCl6", "space_group": "P2_1/c", "property": "magnetic ordering temperature, exchange couplings and magnons", "method": {"name": "r²SCAN+rVV10 fit to collinear orders' energies, with a classical Monte Carlo", "program": "The DFT code and UppASD 6.0.2", "known_error": "On insulators in our tests, it came within a quarter of the measured ordering temperature for 8 of 17, and was mostly too high."}, "notes": ["These values belong to the calculated collinear order, which may well not be the real one, and another order would have others.", "The couplings are from the energies of collinear orders, with the relaxed crystal held. 13 runs were made, in cells of up to 36 atoms. The k-meshes have 18 to 36 points.", "The Curie–Weiss temperature is much rougher than an ordering temperature, and can have the wrong sign where couplings compete.", "A coupling's neighbours are the number of such pairs that an atom of its first site has, on average.", "With the same couplings, quantum spins S would have mean-field and Curie–Weiss temperatures (S + 1)/S times as large as these classical ones.", "The remaining notes are on the crystal's structure and ground state.", "Without a U, the gap in r²SCAN+rVV10 of a compound with moments on an open d shell can be several times too narrow.", "r²SCAN+rVV10 can choose the wrong magnetic order, or give one to a crystal that really has none."], "caution": "Some of these results are doubtful; see the notes after them.", "values": {"neel_temperature_K": 9.8, "mean_field_temperature_K": 18, "curie_weiss_temperature_K": 14, "model_keeps_the_order": true, "magnon_bandwidth_meV": 18, "fastest_magnon_speed_km_per_s": 2.9, "mean_spins_with_what_they_induce_μB": {"Nb": 1.0}, "chief_couplings": [{"pair": "Nb–Nb", "distance_Å": 6.82, "neighbours": 2, "spins": "opposed", "J_meV": -0.97}, {"pair": "Nb–Nb", "distance_Å": 7.02, "neighbours": 4, "spins": "parallel", "J_meV": 1.05}, {"pair": "Nb–Nb", "distance_Å": 7.11, "neighbours": 4, "spins": "opposed", "J_meV": 0.37}]}, "structure": {"cell": {"a": 6.82, "b": 6.76, "c": 12.312, "beta": 122.67}, "sites": [["In", "4e", 0.2649, 0.0306, 0.7637], ["Nb", "2a", 0, 0, 0], ["Cl", "4e", 0.2079, -0.0023, 0.2358], ["Cl", "4e", 0.2075, 0.712, 0.0083], ["Cl", "4e", 0.3047, 0.2028, 0.0104]], "relaxed_in": "r²SCAN+rVV10", "starting_structure": "a calculated one from the Alexandria database"}, "ground_state": {"method": "r²SCAN+rVV10", "program": "dft", "energy_above_hull_meV_per_atom": 47, "magnetic_order": "antiferromagnetic", "kind_of_order_is_decided_in_this_method": false}, "notes_on_the_results": {"notes": ["They are fitted to E = −Σ J e·e over pairs of unit vectors, so a positive J favours parallel spins. There are 4 couplings, out to 7.1 Å, which take in those of longer bonds. Of the couplings, 1 is too small to tell from none, and taken as none. The fit misses the energies by 0.05 meV per spin, where those energies span 6.1 meV per spin.", "All of one atom's couplings add up to: Nb +4.65 meV. In such a sum each counts as positive where it favours this order. In the model, parallel spins lie 0.45 meV per spin above this order, with the structure held.", "Cooled in UppASD, the model ends in a spiral or canted state, 0.01 meV per spin below this order. That gain is only 0.6% of the cooled state's energy. In that state the Nb–Nb pairs at 6.82 Å that are opposed in this order have a mean cosine of −0.90, and the Nb–Nb pairs at 7.11 Å that are opposed in this order have a mean cosine of −0.77. That is so near to this order that it counts as the same.", "The magnons are from linear spin-wave theory without anisotropy. The long waves' speed in the slowest direction couldn't be settled.", "The remaining notes are on the crystal's structure and ground state.", "The crystal's relaxation moved far from the starting structure.", "The magnetic order is undecided, since the lowest states are too close to rank with confidence.", "The gap depends on the order: in r²SCAN+rVV10 and on the same k-points, another state, with a net moment of 1.0 μB per formula unit, has a gap that is 0.23 eV narrower."]}, "run_times": {"this_property": ["r²SCAN+rVV10 single point, 13 runs (spin-polarised): from 14 s (18 atoms, 36 k-points) to 63 s (36 atoms, 18 k-points) on 16 vCPUs (Intel Xeon), summing to 8.0 min.", "UppASD, classical Heisenberg Monte Carlo temperature scan with the model's ground state and spin waves (4 spins and 20 couplings per cell, supercells of some thousands of spins): 59 s on 16 vCPUs (AMD EPYC).", "Together these used 2.4 vCPU-hours."]}}